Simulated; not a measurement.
{"formula": "CaCu3O4", "space_group": "Pm-3n", "property": "surface energy and band edges", "of": {"face": "(1 1 1)", "terminations": ["Ca, with Cu3O4 at 0.80 Å beneath it as cut", "Cu3O4, with Ca at 0.80 Å beneath it as cut"]}, "method": {"name": "r²SCAN on a slab", "program": "dft", "known_error": "Magnets with a gap are untested, and on ten faces of other crystals ionisation energies were on average 0.8 eV too low in r²SCAN and 0.4 eV off in HSE06, and up to 1.7 and 1.1 too low."}, "notes": ["The slab was started in the crystal's magnetic order, and no other was tried at the face.", "The band edges given are the crystal's own.", "The surface stress is rough: in our test on one face of a metal, it went from 0.8 to 1.9 N/m with the mesh and the thickness.", "The moments are sizes, for each element's outermost atoms, however deep those lie. Each is within a sphere whose radius is about 0.4 of its atom's shortest bond, so a change in that bond at the face changes the value by that alone.", "The slab's two sides differ, so its energy and stress are their means, and any pair of numbers is in the order of the terminations.", "The slab's atoms weren't shaken in DFT, so any distortion that orders the orbitals at the face may have been missed. In our tests with a U on six faces whose ions have a choice of orbitals, shaking lowered two surface energies, by 12 and 23%.", "The slab is bare and stoichiometric. A learned potential (PET-OMat) chose its cut and starting positions, from which r²SCAN relaxed it, with its middle held. A reconstruction may have been missed.", "The remaining notes are on the crystal's structure and ground state.", "r²SCAN can choose the wrong magnetic order, or give one to a crystal that really has none."], "caution": "Some of these results are doubtful; see the notes after them.", "structure": {"cell": {"a": 5.544}, "sites": [["Ca", "2a", 0, 0, 0], ["Cu", "6c", 0.25, 0, 0.5], ["O", "8e", 0.25, 0.25, 0.25]], "relaxed_in": "r²SCAN", "starting_structure": "a calculated one from the Materials Project", "slab": {"atoms": 192, "thickness_A": 19.2, "surface_cell": {"a": 7.83, "b": 13.6, "gamma": 90.0}}}, "values": {"mean_surface_energy_J_per_m2": 1.28, "ionisation_energy_eV": [3.46, 5.47], "electron_affinity_eV": [3.26, 5.27], "work_function_eV": [3.36, 5.38], "mean_tensile_surface_stress_averaged_over_directions_N_per_m": 1.1, "outer_atoms_move_out_from_slab_middle_A": [{"Ca": -0.15}, {"Cu": -0.19, "O": {"least": -0.22, "greatest": 0.02}}], "moment_within_spheres_of_topmost_atoms_μB": [{"Cu": 0.31}, {"Cu": 0.45}], "their_moment_within_spheres_in_the_crystal_μB": [{"Cu": 0.51}, {"Cu": 0.51}]}, "ground_state": {"method": "r²SCAN", "program": "dft", "energy_above_hull_meV_per_atom": 0, "magnetic_order": "antiferromagnetic"}, "notes_on_the_results": {"notes": ["The slab has next to no gap. That may be because its faces have states of their own or charge passes between them, but also because its d or f electrons have filled other orbitals than in the crystal, so all its values are doubtful.", "HSE06 wasn't run on this slab, and so gives no band edges, but it gives the crystal a gap of 2.40 eV.", "The cut breaks 11.3 Ca–O (2.39 to 2.41 Å) and 11.3 Cu–O (1.96 Å) bonds per nm², besides 5.6 Cu–Cu (2.74 to 2.80 Å) contacts, for the two new faces together.", "Another cut of this face gives 1.26 J/m².", "The remaining notes are on the crystal's structure and ground state.", "In its magnetic order, a distortion strains the crystal by up to 0.2% and shifts atoms by up to 0.03 Å, which is averaged out in the structure that is given.", "Without a U, the gap in r²SCAN of a compound with moments on an open d shell can be several times too narrow."]}, "run_times": {"this_property": ["The learned potential PET-OMat, first guess at the structure, which DFT may not use (32 atoms): 10 s on 4 vCPUs (Intel Xeon).", "The learned potential PET-OMat, screening and relaxations of candidate slabs, 6 runs: from 9 s (at most 96 atoms) to 4.1 min (at most 96 atoms, 4 faces) on 16 vCPUs, summing to 11 min.", "r²SCAN single point, 14 runs (spin-polarised): from 20 s (32 atoms, 132 k-points) to 30 min (192 atoms, 28 k-points, cell with vacuum) on 16 vCPUs, summing to 2.3 h.", "r²SCAN single point, 2 runs (192 atoms, 28 k-points, spin-polarised, cell with vacuum): 38 min each on 32 vCPUs (Intel Xeon).", "r²SCAN relaxation in a fixed cell, 10 runs (spin-polarised, cell with vacuum): from 90 s (64 atoms, 9 k-points, 4 steps) to 17 min (128 atoms, 15 k-points, 5 steps) on 16 vCPUs, summing to 57 min.", "r²SCAN relaxation in a fixed cell, 2 runs (15 k-points, spin-polarised, cell with vacuum, 5 steps): 13 min (128 atoms) and 13 min (192 atoms) on 32 vCPUs (Intel Xeon).", "r²SCAN single point with band energies (192 atoms, 28 k-points, bands at 17 k-points, spin-polarised, cell with vacuum): 32 min on 32 vCPUs (Intel Xeon).", "r²SCAN single point with band energies, 4 runs (spin-polarised): from 5 s (32 atoms, 36 k-points, bands at 1 k-point) to 17 min (96 atoms, 70 k-points, bands at 29 k-points, cell with vacuum) on 16 vCPUs, summing to 35 min.", "HSE06 single point with band energies (32 atoms, 36 k-points, bands at 4 k-points, spin-polarised): 96 s on 32 vCPUs (Intel Xeon).", "HSE06 single point, 2 runs (64 atoms, spin-polarised, cell with vacuum): 9.2 min (12 k-points) and 16 min (9 k-points) on 16 vCPUs.", "Together these used 144 vCPU-hours.", "These runs were for 4 cuts of its faces together."]}}